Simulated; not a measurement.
{"formula": "Ca3SbBr3", "space_group": "Pm-3m", "property": "relaxed structure and formation energy", "method": {"name": "r²SCAN+rVV10", "program": "dft"}, "notes": ["A learned potential took the relaxation's first steps, and DFT finished it. No distortion of lower symmetry was looked for, except any that an order of spins or orbitals brings, so the crystal may be unstable against one.", "The values with spin–orbit coupling rest on a further run, with no atom moved. All the others leave it out.", "The hull is built from a list of measured and predicted phases of these elements, in the same method. Most of those were relaxed by a learned potential and then loosely by DFT, which in a few left the potential's cell as it was.", "The formation energy is relative to fcc Ca, rhombohedral Sb and solid Br₂.", "Our list of phases has no other structure of this formula, so none was compared.", "The gap in r²SCAN+rVV10 is typically 20 to 30% too narrow, by our tests.", "With spin–orbit coupling a gap in r²SCAN+rVV10 is usually too narrow, so it needn't be nearer the real one than the gap without."], "structure": {"cell": {"a": 6.065}, "sites": [["Ca", "3c", 0, 0.5, 0.5], ["Sb", "1b", 0.5, 0.5, 0.5], ["Br", "3d", 0.5, 0, 0]], "relaxed_in": "r²SCAN+rVV10", "before_relaxation": {"source": "a calculated one, made by putting other elements into a structure from the Materials Project or the Crystallography Open Database and relaxing it with the learned potential PET-OMat", "space_group": "Pm-3m", "cell": {"a": 6.134}, "sites": [["Ca", "3c", 0, 0.5, 0.5], ["Sb", "1b", 0.5, 0.5, 0.5], ["Br", "3d", 0.5, 0, 0]]}}, "values": {"formation_energy_eV_per_atom": -1.939, "energy_above_hull_meV_per_atom": 0, "cohesive_energy_eV_per_atom": 3.92, "band_gap_eV": 1.94, "gap_is_direct": true, "least_direct_gap_eV": 1.94, "density_g_per_cm3": 3.58, "volume_Å3_per_atom": 31.88, "magnetic_order": "none", "formation_energy_with_spin_orbit_eV_per_atom": -1.936, "band_gap_with_spin_orbit_eV": 1.77, "least_direct_gap_with_spin_orbit_eV": 1.77, "dimensions_of_bonding": 3, "is_polar": false, "nearest_neighbours_Å": {"Ca–Br": 3.03, "Ca–Sb": 3.03}, "neighbours": {"Ca": "2 Sb at 3.03 Å and 4 Br at 3.03 Å", "Sb": "6 Ca at 3.03 Å [octahedron]", "Br": "4 Ca at 3.03 Å"}, "lowest_mixture_of_other_formulas": [{"formula": "CaBr2", "space_group": "R-3m", "share_of_atoms": 0.571, "formation_energy_eV_per_atom": -2.298, "structure_is_from": "Alexandria"}, {"formula": "Ca5Sb3Br", "space_group": "P6_3/mcm", "share_of_atoms": 0.429, "formation_energy_eV_per_atom": -1.445, "structure_is_by_analogy": true}], "energy_above_that_mixture_meV_per_atom": -6}, "notes_on_the_results": {"notes": ["Through its 4 Br, Ca shares corners with 12 Ca (Ca–Br–Ca 90 to 180°). That count leaves out Sb.", "The CaBr₂ in the mixture lies 7 meV per atom below a measured form, which is in space group Pnnm (COD 4031227).", "The relaxed crystal is itself among the listed phases, one built by analogy with a form of Ca₃AsBr₃.", "No moments survive from a start with parallel spins.", "The band gap is direct, at Γ."], "on_the_method": {"known_error": "On compounds with a large volume per atom in our tests, it missed measured formation enthalpies by 0.06 eV per atom and volumes by 1.7% on average. Its competing phases and elements may have used any of our builds. Put on one zero, their energies agreed within 0.13 meV per atom in nine of ten, but about one magnetic run in fifty ended in another state."}}, "run_times": {"relaxation_and_ground_state": ["The learned potential PET-MAD, first guess at the structure, which DFT may not use (7 atoms): 11 s on 4 vCPUs (AMD EPYC).", "r²SCAN+rVV10 single point, 3 runs (7 atoms): from 9 s (32 k-points) to 15 s (54 k-points, spin-polarised) on 4 vCPUs (Intel Xeon), summing to 37 s.", "r²SCAN+rVV10 relaxation (7 atoms, 54 k-points, 4 steps): 15 s on 4 vCPUs (Intel Xeon).", "r²SCAN+rVV10 single point with band energies, 2 runs (7 atoms, 54 k-points): 5 s (bands at 2 k-points) and 12 s (bands at 19 k-points) on 4 vCPUs (Intel Xeon).", "r²SCAN+rVV10+SOC single point with band energies (7 atoms, 32 k-points, bands at 6 k-points): 16 s on 4 vCPUs (Intel Xeon).", "r²SCAN+rVV10+SOC single point with band energies (7 atoms, 32 k-points, with a search for the band edges over many further k-points): 4 s on 16 vCPUs (Intel Xeon).", "Together these used 7.5 vCPU-minutes."]}}